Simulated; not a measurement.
{"formula": "CsNa2PuF6", "space_group": "R3", "property": "relaxed structure and formation energy", "method": {"name": "r²SCAN", "program": "dft", "known_error": "On compounds of Pa to Cm in our tests, with or without rVV10, it missed over 50 measured formation enthalpies by 0.07 to 0.08 eV per atom and 147 volumes by 2.2% on average."}, "notes": ["A learned potential took the relaxation's first steps, and DFT finished it. No distortion of lower symmetry was looked for, except any that an order of spins or orbitals brings, so the crystal may be unstable against one.", "The values with spin–orbit coupling rest on a further run, with no atom moved and the spins started along c. All the others leave it out. With Pa to Cm we haven't tested the coupling's effect on the formation energy against measurement, and it can differ much between functionals and between programs.", "The hull is built from a list of measured and predicted phases of these elements, in the same method. Most of those were relaxed by a learned potential and then loosely by DFT, which in a few left the potential's cell as it was.", "In our tests the cohesive energies of Th to Cm missed by up to 1 eV per atom.", "The density takes Pu's mass number as 244.", "A label such as Na1 counts that element's sites, in the structure's order.", "The formation energy is relative to bcc Cs, bcc Na, distorted δ-Pu (not its usual form, antiferromagnetic in r²SCAN, unlike the real metal) and F₂ molecules.", "Our list of phases has no other structure of this formula, so none was compared.", "A partly filled 5f shell has several states in r²SCAN, and a calculation can end in one that is up to 0.1 eV per atom above the lowest, with another gap and another ranking of the magnetic orders.", "The moments on plutonium are the spins alone, without the orbital moment, which opposes the spin and is usually as large or larger. The real moments on plutonium, and their order, may be quite different, or they may vanish. With five 5f electrons plutonium's real moment is about 1 μB at most, and with six it is zero, so a larger spin here doesn't mean a larger real moment.", "Plutonium has no stable isotope, so this crystal is radioactive.", "With spin–orbit coupling a gap in r²SCAN is usually too narrow, so it needn't be nearer the real one than the gap without.", "r²SCAN can choose the wrong magnetic order, or give one to a crystal that really has none."], "caution": "Some of these results are doubtful; see the notes after them.", "structure": {"cell": {"a": 6.132, "c": 15.996}, "sites": [["Cs", "3a", 0, 0, 0], ["Na", "3a", 0, 0, 0.2304], ["Na", "3a", 0, 0, 0.7426], ["Pu", "3a", 0, 0, 0.5323], ["F", "9b", 0.0041, 0.3542, 0.4816], ["F", "9b", 0.1474, 0.7829, 0.3004]], "relaxed_in": "r²SCAN", "before_relaxation": {"source": "a calculated one from the Alexandria database", "space_group": "R3", "cell": {"a": 6.237, "c": 16.471}, "sites": [["Cs", "3a", 0, 0, 0], ["Na", "3a", 0, 0, 0.2262], ["Na", "3a", 0, 0, 0.7388], ["Pu", "3a", 0, 0, 0.53], ["F", "9b", 0.004, 0.3435, 0.4755], ["F", "9b", 0.1388, 0.7731, 0.2935]]}}, "values": {"formation_energy_eV_per_atom": -3.379, "energy_above_hull_meV_per_atom": 66, "cohesive_energy_eV_per_atom": 4.51, "band_gap_eV": 1.23, "gap_is_direct": true, "least_direct_gap_eV": 1.23, "density_g_per_cm3": 5.14, "volume_Å3_per_atom": 17.36, "magnetic_order": "ferromagnetic", "kind_of_order_is_decided_in_this_method": false, "net_moment_μB_per_formula_unit": 5.0, "formation_energy_with_spin_orbit_eV_per_atom": -3.368, "band_gap_with_spin_orbit_eV": 1.05, "dimensions_of_bonding": 3, "is_polar": true, "nearest_neighbours_Å": {"Na–F": 2.25, "Pu–F": 2.29, "Cs–F": 2.91}, "neighbours": {"Cs": "12 F at 2.91 to 3.56 Å", "Na1": "6 F (3 at 2.25 and 3 at 2.40 Å) [NaF₆ octahedron, angles 73 to 99°]", "Na2": "6 F (3 at 2.28 and 3 at 2.38 Å)", "Pu": "6 F (3 at 2.29 and 3 at 2.31 Å)", "F1": "2 Na at 2.28 and 2.40 Å, 1 Pu at 2.31 Å and 2 Cs at 3.11 and 3.56 Å", "F2": "2 Na at 2.25 and 2.38 Å, 1 Pu at 2.29 Å and 2 Cs at 2.91 and 3.33 Å"}, "shortest_distances_of_other_pairs_Å": {"Na–Pu": 3.36, "Cs–Na": 3.69}, "lowest_mixture_of_other_formulas": [{"formula": "NaF", "space_group": "Fm-3m", "share_of_atoms": 0.4, "formation_energy_eV_per_atom": -2.951, "structure_is_from": "the Materials Project"}, {"formula": "Cs2PuF5", "space_group": "Pnma", "share_of_atoms": 0.4, "formation_energy_eV_per_atom": -3.565, "structure_is_from": "Alexandria"}, {"formula": "PuF3", "space_group": "P6_3cm", "share_of_atoms": 0.2, "formation_energy_eV_per_atom": -4.194, "structure_is_by_analogy": true}], "energy_above_that_mixture_meV_per_atom": 66}, "notes_on_the_results": {"notes": ["Through its 6 F, Na1 shares edges with 3 Pu, and corners with 6 Na (Na–F–Na 134 to 160°). Through its 6 F, Na2 shares a face with 1 Pu, and corners with 6 Na (Na–F–Na 134 to 160°) and 3 Pu. Through its 6 F, Pu shares a face with 1 Na, edges with 3 Na, and corners with 3 Na. That count leaves out Cs.", "The magnetic order is undecided, since the lowest states are too close to rank with confidence.", "A distortion to a lower symmetry strains the crystal by up to 0.5% and shifts atoms by up to 0.06 Å, which is averaged out in the structure that is given. Before that averaging, Pu has 6 F at 2.27 to 2.33 Å.", "The band gap is direct, at the zone-boundary point k = (0, 0.5, 1). Both edges of the gap belong to the majority spin. The valence bands are as high at the zone-boundary point k = (0.5, 0, 0.5), to within 0.01 eV. r²SCAN puts the filled 5f levels of plutonium too high and the empty ones too low, so the real gap may be much wider than r²SCAN's, as it was by 1.5 to 2 eV in our tests of three dioxides. Here k is in the reciprocal axes of the conventional cell."]}, "run_times": {"relaxation_and_ground_state": ["The learned potential PET-OMat, first guess at the structure, which DFT may not use (10 atoms): 10 s on 4 vCPUs (AMD EPYC).", "r²SCAN single point, 4 runs (10 atoms, spin-polarised): from 48 s (5×5×5 k-mesh, light settings) to 2.0 min (6×6×6 k-mesh) on 4 vCPUs (Intel Xeon), summing to 4.4 min.", "r²SCAN single point, 7 runs (spin-polarised): from 24 s (10 atoms, 256 k-points, light settings) to 5.9 min (20 atoms, 64 k-points, light settings) on 16 vCPUs (Intel Xeon), summing to 17 min.", "r²SCAN single point (40 atoms, 64 k-points, spin-polarised, light settings): 12 min on 32 vCPUs (Intel Xeon).", "r²SCAN relaxation, 3 runs (spin-polarised): from 86 s (10 atoms, 100 k-points, 7 steps) to 10 min (20 atoms, 32 k-points, 8 steps) on 16 vCPUs (Intel Xeon), summing to 19 min.", "r²SCAN single point with band energies, 2 runs (10 atoms, 6×6×6 k-mesh, spin-polarised): 91 s (bands at 67 k-points) and 2.1 min (bands at 228 k-points) on 16 vCPUs (Intel Xeon).", "r²SCAN single point with band energies (10 atoms, 48 k-points, bands at 19 k-points, spin-polarised): 3.1 min on 4 vCPUs (Intel Xeon).", "r²SCAN+SOC single point with band energies, 2 runs (10 atoms, 48 k-points): 4.4 min (bands at 19 k-points) and 7.1 min (with a search for the band edges over many further k-points) on 16 vCPUs (Intel Xeon).", "Together these used 21 vCPU-hours."]}}